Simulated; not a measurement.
{"formula": "Zr2FePdBi2", "space_group": "I-42d", "property": "Pockels effect", "method": {"name": "r²SCAN perturbation theory for χ⁽²⁾, the Raman tensors, the Born charges and the vibrations at Γ, in a clamped cell at 0 K and at low optical frequency", "program": "The DFT code, with our own scripts for combining those by Veithen, Gonze and Ghosez's formula", "known_error": "In our tests on three crystals whose gaps in r²SCAN are under 1.5 eV, CdSe's r was 0.9 times the measured one, GaAs's 1.4 times, and CuCl's had the wrong sign."}, "notes": ["r is in Voigt's notation, with x, y and z along a, b and c. Symmetry gives the entries that aren't listed, and all change sign in the inverted crystal.", "Each largest value is over all polarisations of the light and directions of the field. The field's sense, which isn't given, is the one that makes r positive, and its parts' signs follow that.", "A field E changes the refractive index n by −n³rE/2.", "A direction in square brackets is a lattice vector's.", "If spin–orbit coupling, which this response leaves out, makes the real gap narrower than r²SCAN's is without it, the electrons' response is probably larger, and if it closes or inverts the gap these values don't hold.", "The tests that give the known error had no compound of Bi.", "The remaining notes are on the crystal's structure and ground state.", "r²SCAN puts the magnetic metals Cr, Fe and Co too low in energy beside many of their compounds, so one that has been made can seem unstable, most of all where that element is among its competing phases."], "caution": "The crystal's structure or ground state is in some doubt; see the notes after the results.", "structure": {"cell": {"a": 6.357, "c": 12.594}, "sites": [["Zr", "8d", 0.2371, 0.25, 0.125], ["Fe", "4a", 0, 0, 0], ["Pd", "4b", 0, 0, 0.5], ["Bi", "8d", 0.7626, 0.25, 0.125]], "relaxed_in": "r²SCAN", "starting_structure": "a calculated one from the Open Quantum Materials Database"}, "values": {"largest_r_pm_per_V": 1.28, "largest_n3r_pm_per_V": 120, "largest_n3r_over_the_permittivity_along_the_field_pm_per_V": 3.32, "of_the_largest_r": {"light_polarised": "along [110]", "field": "along c", "electrons_part_pm_per_V": -1.09, "ions_part_pm_per_V": 2.37, "clamped_permittivity_along_the_field": 36.1, "vibrations_that_give_most": [{"frequency_cm-1": 74, "part_pm_per_V": 0.96, "kinetic_energy": "71% on Bi and 21% on Zr"}, {"frequency_cm-1": 209, "part_pm_per_V": 0.86, "kinetic_energy": "42% on Zr, 39% on Fe and 16% on Pd"}, {"frequency_cm-1": 188, "part_pm_per_V": 0.31, "kinetic_energy": "43% on Fe, 24% on Bi, 20% on Zr and 13% on Pd"}]}, "r_pm_per_V": {"r63": 1.28, "r41": 0.05}, "electrons_parts_pm_per_V": {"r63": -1.09, "r41": -1.08}, "ions_parts_pm_per_V": {"r63": 2.37, "r41": 1.13}, "refractive_indices_for_light_polarised": {"across c": 4.537, "along c": 4.55}}, "ground_state": {"method": "r²SCAN", "program": "dft", "energy_above_hull_meV_per_atom": 54, "magnetic_order": "none"}, "notes_on_the_results": {"notes": ["The electrons' response keeps r²SCAN's own gap, which is about 0.8 eV on its k-mesh, though a mesh can miss the band edges. The cell is clamped, as above its acoustic resonances, so the part that a piezoelectric strain adds is left out.", "The product n³r is largest for about the same light and field as r.", "The ratio of n³r to the clamped permittivity along the field is largest for about the same light and field as r.", "The remaining notes are on the crystal's structure and ground state.", "Spin–orbit coupling narrows the gap in r²SCAN little, if at all. In our tests on such compounds of Pb, Bi or Po, that gap was typically 20 to 30% narrower than HSE06's, which may itself be too wide."]}, "run_times": {"this_property": ["r²SCAN DFPT Raman tensors and χ⁽²⁾ with their ground state (12 atoms, 4×4×4 k-mesh, 6×6×6 k-mesh for the density and further k-points of its own for the field's response): 2.5 min on 16 vCPUs (AMD EPYC).", "r²SCAN DFPT Γ-point phonons, permittivity and Born charges with their ground state (12 atoms, 5×5×5 k-mesh, further k-points of its own for the field's response): 73 s on 16 vCPUs (AMD EPYC).", "Together these used 59 vCPU-minutes."]}}